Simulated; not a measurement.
{"formula": "ScPt5", "space_group": "C2/m", "property": "orbital make-up of the electronic states", "method": {"name": "r²SCAN, with Löwdin's projections of the states", "program": "our DFT code", "known_error": "In our tests on 61 crystals, our DFT code and VASP agreed within 0.05 eV on a centre and 1 point on a share nine times in ten, but another choice of orbitals often changes a share by 10 to 60% of itself, and typically moves a centre by 0.1 eV, or by 0.3 for an early metal's d and 0.7 for a metal's p."}, "notes": ["Our DFT code projects the states on free atoms' orbitals, made orthogonal by Löwdin's method, and our own script averages over energy, so counts and shares are approximate.", "A shell's centre is the mean energy of the middle 80% of its filled states, over all its element's atoms, and its marks are the means around their 10% and 90% points. Its count includes its share of the bonds, so a formally empty shell has one too.", "Energies are from the Fermi level, and states are counted down to −12 eV, or −17 for Sc 3d. A shell may have gaps between its marks, so its centre is a mean and needn't be a level. Weight in a distant band can pull a mark far out, and the centre too.", "Densities of states are of both spins, and are converged to about 5%, except beside narrow peaks and in dips. Those at the Fermi level are averaged over about 0.1 eV, so beside a steep edge they take in its tail.", "The rest of the states lies in shells that aren't named, such as most elements' outer s, or in no orbital, as between the atoms. Most metals' empty p shells aren't projected on, so their neighbours' counts and shares take in part of that weight.", "The d shell of Sc is wide enough to take in part of the neighbours' states, so its weight in the filled states and at the Fermi level can be too high.", "These states are calculated without spin–orbit coupling, which would split Pt 5d."], "caution": "The crystal's structure or ground state is in some doubt; see the notes after the results.", "values": {"filled_shells": {"Sc 3d": {"electrons_per_atom": 1.8, "centre_eV": -3.06, "lower_mark_eV": -5.9, "upper_mark_eV": -0.7}, "Pt 5d": {"electrons_per_atom": 9.0, "centre_eV": -3.28, "lower_mark_eV": -5.7, "upper_mark_eV": -0.8}}, "states_at_the_fermi_level_per_eV_per_atom": 0.83, "mean_states_per_eV_per_atom_in_ranges_from_the_fermi_level": {"−1.5 to 0 eV": 1.1, "−0.3 to 0 eV": 0.94, "0 to 0.3 eV": 0.65, "0 to 1.5 eV": 0.42}, "shares_at_the_fermi_level_percent": {"Pt 5d": 88, "Sc 3d": 3, "the rest": 9}, "states_at_the_fermi_level_per_eV_per_atom_of_its_element": {"Sc 3d": 0.17, "Pt 5d": 0.88}}, "structure": {"cell": {"a": 8.915, "b": 3.976, "c": 5.583, "beta": 108.02}, "sites": [["Sc", "2a", 0, 0, 0], ["Pt", "2c", 0, 0, 0.5], ["Pt", "4i", 0.3326, 0, 0.1719], ["Pt", "4i", 0.3366, 0, 0.6726]], "relaxed_in": "r²SCAN", "starting_structure": "a calculated one from the Alexandria database"}, "ground_state": {"method": "r²SCAN", "program": "our DFT code", "energy_above_hull_meV_per_atom": 51, "magnetic_order": "none"}, "notes_on_the_results": {"notes": ["Within 1.5 eV of the Fermi level the density of states, per eV and atom and averaged over about 0.1 eV, is highest (1.46) at −1.05 eV. Within 1.5 eV of the Fermi level it is lowest (0.30) at +0.75 eV.", "The remaining notes are on the crystal's structure and ground state.", "Another structure of this formula, one from Alexandria in space group Cmmm, lies 45 meV per atom below the crystal."]}, "run_times": {"this_property": ["Our DFT code, r²SCAN single point with density of states (6 atoms, 700 k-points, 4,212-point k-mesh for the density of states): 17 s on 16 vCPUs (AMD EPYC)."]}}